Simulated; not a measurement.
{"formula": "RbBiSiS4", "space_group": "P2_1/c", "property": "Seebeck coefficient against doping and temperature", "of": {"carriers": "holes"}, "method": {"name": "Boltzmann equation at a constant relaxation time, on HSE06's bands with spin–orbit coupling, as our own script fitted them to its levels and r²SCAN's", "program": "The DFT code and BoltzTraP2 26.3.1", "known_error": "In our only tests with gaps over 1 eV in r²SCAN, on three oxides and TiCoSb, whose gaps reach 2.2 eV, it fell short of all 14 measured coefficients, typically by a third. Our checks add no k-points between the lines that a note describes, so a value can occasionally be off by several times what they show, above all where many bands cross near an edge, as in a supercell."}, "notes": ["Each mass is that of one parabolic band with as many holes and the same conductivity or Seebeck coefficient.", "The values without an axis are for grains of all orientations side by side. In so low a symmetry the axes are the conductivity's principal ones, which are found anew at each doping and temperature.", "While one sign of carrier conducts, the coefficient depends on how the relaxation time changes with energy, and not on its length. The second set of values has scattering in proportion to the density of states, which in doped crystals missed measurements by more, nearly always falling short, and sometimes had the wrong sign.", "The highest power factor is sought among the dopings of 10¹⁷ to 10²¹ per cm³ that give the coefficient the carriers' own sign, and leave the Fermi level within 0.5 eV of the gap.", "Doping only moves the Fermi level in the static crystal's bands, which is crude at 10²¹ per cm³. Phonon drag and polarons are left out, and whether the crystal can be so doped or so heated isn't calculated.", "The remaining notes are on the crystal's structure and ground state.", "Without spin–orbit coupling, the gap in r²SCAN+rVV10 of a compound of Pb, Bi or Po can be far wider than the real one, as it is in PbTe and Bi₂Te₃.", "With spin–orbit coupling a gap in r²SCAN+rVV10 is usually too narrow, so it needn't be nearer the real one than the gap without."], "structure": {"cell": {"a": 6.47, "b": 6.731, "c": 17.745, "beta": 108.33}, "sites": [["Rb", "4e", 0.219, 0.2534, 0.4655], ["Bi", "4e", 0.2617, 0.2051, 0.2226], ["Si", "4e", 0.2971, 0.7304, 0.8412], ["S", "4e", 0.0944, 0.7555, 0.414], ["S", "4e", 0.0978, 0.685, 0.7205], ["S", "4e", 0.4775, 0.5065, 0.1351], ["S", "4e", 0.4914, 0.509, 0.3557]], "relaxed_in": "r²SCAN+rVV10", "starting_structure": "a measured one from the Crystallography Open Database"}, "values": {"net_doping_per_cm3": [1e+18, 1e+19, 1e+20, 1e+21], "seebeck_coefficient_microvolt_per_K": {"300 K": [673, 475, 279, 98], "600 K": [740, 541, 343, 149], "900 K": [776, 578, 380, 183]}, "seebeck_coefficient_with_scattering_by_density_of_states_microvolt_per_K": {"300 K": [625, 427, 234, 64], "600 K": [710, 512, 315, 130], "900 K": [760, 561, 364, 174]}, "seebeck_coefficient_by_axis_microvolt_per_K": {"best conducting": {"300 K": [687, 489, 292, 106], "600 K": [750, 551, 353, 157], "900 K": [785, 586, 388, 191]}, "second": {"300 K": [645, 447, 251, 74], "600 K": [710, 512, 314, 118], "900 K": [744, 546, 347, 149]}, "third": {"300 K": [640, 441, 246, 73], "600 K": [712, 514, 316, 124], "900 K": [751, 552, 354, 158]}}, "conductivity_over_relaxation_time_1e18_per_ohm_m_s": {"300 K": [0.014, 0.14, 1.3, 11], "600 K": [0.0096, 0.096, 0.95, 8.1], "900 K": [0.0075, 0.075, 0.74, 6.6]}, "conductivity_over_relaxation_time_by_axis_1e18_per_ohm_m_s": {"best conducting": {"300 K": [0.028, 0.28, 2.8, 24], "600 K": [0.021, 0.21, 2.1, 19], "900 K": [0.018, 0.18, 1.7, 16]}, "second": {"300 K": [0.0089, 0.088, 0.84, 5.3], "600 K": [0.005, 0.05, 0.48, 3.7], "900 K": [0.0034, 0.034, 0.33, 2.7]}, "third": {"300 K": [0.0044, 0.044, 0.41, 2.5], "600 K": [0.0024, 0.024, 0.23, 1.8], "900 K": [0.0017, 0.017, 0.16, 1.4]}}, "fermi_level_below_the_valence_band_top_eV": {"300 K": [-0.14, -0.08, -0.02, 0.06], "600 K": [-0.34, -0.23, -0.1, 0.03], "900 K": [-0.56, -0.38, -0.2, -0.01]}, "conductivity_mass_in_electron_masses": {"300 K": [2.1, 2.1, 2.1, 2.6], "600 K": [2.9, 2.9, 3.0, 3.5], "900 K": [3.7, 3.7, 3.8, 4.2]}, "seebeck_mass_in_electron_masses": {"300 K": [4.0, 4.0, 4.0, 3.5], "600 K": [3.4, 3.4, 3.3, 3.0], "900 K": [3.0, 3.0, 3.0, 2.8]}, "highest_power_factor_over_relaxation_time_1e10_W_per_m_K2_s": {"300 K": 14, "600 K": 19, "900 K": 22}, "doping_at_that_power_factor_per_cm3": {"300 K": 4e+20, "600 K": 6e+20, "900 K": 9e+20}, "seebeck_coefficient_at_that_power_factor_microvolt_per_K": {"300 K": 172, "600 K": 187, "900 K": 190}, "gap_of_these_bands_eV": 2.23}, "ground_state": {"method": "r²SCAN+rVV10", "program": "dft", "energy_above_hull_meV_per_atom": 0, "magnetic_order": "none"}, "notes_on_the_results": {"notes": ["The bands are r²SCAN's, corrected by a fit to HSE06's own levels at 34 k-points. Near the edges the fit misses a point that is left out of it by about 3 meV, on average.", "The bands have a gap of 2.23 eV, against a gap of 1.85 eV in r²SCAN with spin–orbit coupling.", "The sums count the calculated bands' states within 1.2 eV of the band edges, with BoltzTraP2's limit on the Fermi function's argument (fd._FD_XMAX) set to 60. For the second set, our script finds the mean squared velocity at each energy in bins of 0.005 meV, on up to eight randomly shifted k-meshes.", "BoltzTraP2 interpolated the bands from 590 k-points that symmetry leaves distinct, and misses further points near the edges by about 2 meV. The crystal's lattice planes lie up to 16.8 Å apart, so each k-point near a band edge was put on a line of 16 across the zone, at right angles to those planes. As a check, the sums were repeated with lines of half as many, and with a Fourier series that is smoother from one line to the next, each time with other random shifts. That changes the given tables of Seebeck coefficients and conductivities by 3% or less, with a coefficient's size taken as at least 86 μV/K and at most 500."]}, "run_times": {"this_property": ["r²SCAN single point (28 atoms, 18 k-points): 25 s on 4 vCPUs (AMD EPYC).", "r²SCAN single point (28 atoms, 60 k-points): 14 s on 16 vCPUs (AMD EPYC).", "r²SCAN single point with band energies, 3 runs (28 atoms, 18 k-points): from 12 s (bands at 15 k-points) to 27 s (bands at 58 k-points) on 16 vCPUs (AMD EPYC), summing to 53 s.", "r²SCAN+SOC single point with band energies, 7 runs (28 atoms, 18 k-points): from 30 s (bands at 4 k-points) to 2.4 min (bands at 71 k-points) on 16 vCPUs (Intel Xeon), summing to 8.6 min.", "Gaussian-process model of a hybrid's correction to the bands, 3 runs: 1 to 2 s each on 4 vCPUs (AMD EPYC), summing to 5 s.", "HSE06+SOC single point with band energies, 5 runs (28 atoms, 9 k-points, bands at 6 k-points, light settings): 2.6 to 3.3 min each on 32 vCPUs (Intel Xeon), summing to 14 min.", "r²SCAN+SOC single point with band energies, 7 runs (28 atoms, 18 k-points): from 2.2 min (bands at 63 k-points) to 2.7 min (bands at 64 k-points) on 16 vCPUs (Intel Xeon), summing to 17 min.", "BoltzTraP2, band interpolation and Boltzmann transport, 3 runs (28 atoms, 22 bands): from 15 s (302 irreducible k-points) to 22 s (590 irreducible k-points) on 4 vCPUs (AMD EPYC), summing to 57 s.", "Together these used 15 vCPU-hours."]}}